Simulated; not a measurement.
{"formula": "FeO(O2)(SO4)", "space_group": "P-1", "property": "magnetic ground state among collinear orders", "method": {"name": "r²SCAN+rVV10", "program": "dft", "known_error": "On oxides and halides that come out as metals without a U in our tests, it told rightly whether a magnet has a net moment or is an antiferromagnet in 25 of 44, and gave moments to 32 of 38 that have no magnetic order. Its competing phases and elements may have used one too. Put on one zero, their energies agreed within 0.13 meV per atom in nine of ten, but about one magnetic run in fifty ended in another state."}, "notes": ["The moments are spins alone, and a site's is that within a sphere whose radius is about 0.4 of its atom's shortest bond.", "A label such as Fe1 counts that element's sites, in the structure's order.", "The polarisation is averaged over about 0.1 eV.", "r²SCAN+rVV10 can give a metal moments that are too large, or that the real one lacks, and can choose the wrong order."], "caution": "Some of these results are doubtful; see the notes after them.", "structure": {"cell": {"a": 4.385, "b": 5.831, "c": 9.272, "alpha": 97.42, "beta": 91.23, "gamma": 90.45}, "sites": [["Fe", "1a", 0, 0, 0], ["Fe", "1c", 0, 0.5, 0], ["S", "2i", 0.4383, 0.2096, 0.8008], ["O", "2i", 0.0238, 0.2387, 0.4481], ["O", "2i", 0.1579, 0.2651, 0.0814], ["O", "2i", 0.2319, 0.3331, 0.399], ["O", "2i", 0.2501, 0.0052, 0.8322], ["O", "2i", 0.2507, 0.4244, 0.8284], ["O", "2i", 0.3052, 0.7642, 0.0849], ["O", "2i", 0.4513, 0.8248, 0.3432]], "relaxed_in": "r²SCAN+rVV10", "starting_structure": "a calculated one from the Alexandria database"}, "values": {"magnetic_order": "ferrimagnetic", "kind_of_order_is_decided_in_this_method": false, "net_moment_μB_per_formula_unit": 2.0, "magnetisation_T": 0.2, "site_moments_μB": {"Fe1": -2.87, "Fe2": 3.14, "O1": 0.53, "O3": 0.52}, "spin_polarisation_at_fermi_level_percent": 100, "whole_band_gap_of_the_insulating_spin_eV": 0.96, "list_of_orders": [{"order": "spins opposed in all of the Fe1–Fe2 pairs at 2.92 Å, none of the Fe1–Fe1 pairs at 4.39 Å and all at 9.27 Å, with other directions of the spins on O (a net 0.0 μB per formula unit)", "energy_meV_per_magnetic_atom": -68}, {"order": "the same order of the metal spins, with other directions of the spins on O (a net 0.1 μB per formula unit)", "energy_meV_per_magnetic_atom": -67}, {"order": "spins opposed in all of the Fe1–Fe2 pairs at 2.92 Å, none of the Fe1–Fe1 pairs at 4.39 Å and all at 9.27 Å, with other directions of the spins on O (a net 0.9 μB per formula unit)", "energy_meV_per_magnetic_atom": -66}, {"order": "the ground state's order (spins opposed in all of the Fe1–Fe2 pairs at 2.92 Å, none of the Fe1–Fe1 pairs at 4.39 Å and none at 9.27 Å)", "energy_meV_per_magnetic_atom": -65}, {"order": "parallel spins (a net 2.0 μB per formula unit)", "energy_meV_per_magnetic_atom": 0}]}, "ground_state": {"method": "r²SCAN+rVV10", "program": "dft", "energy_above_hull_meV_per_atom": 100}, "notes_on_the_results": {"notes": ["By their coarse meshes of k-points, the list's energies can be several meV off.", "The crystal's relaxation began in space group P2_1/m with 18 atoms in the primitive cell, and didn't keep that symmetry.", "The magnetic order is undecided, since the lowest states are too close to rank with confidence. One of them has a net moment of 0.1 μB per formula unit, and the values are for another. Spins are opposed in all of the Fe1–Fe2 pairs at 2.92 Å.", "This is the lowest state found from 55 collinear starts. The list's distances and energies, per Fe, are from rougher runs with fewer k-points, on one structure close to the final one. With the two compared states relaxed and with the full k-points, this state lies 50 meV per Fe below parallel spins. The order that is lowest in the list ends 0.6 meV per Fe above this one. In the list, each spin on O was started as it lies to its nearest metal spin in this state, unless it has other directions. With the full k-points, and relaxed, the order that promised the most (at −26 in the rougher runs) lies 26 meV per Fe above this state. With the full k-points, but no atom moved, the lowest start with other directions of those spins lies 0.6 meV per Fe above this state. The list leaves out further states, from −66 up.", "Parallel spins gain 66 meV per Fe by a distortion that changes the crystal's symmetry, to which an opposed order led, and the comparison allows for that.", "It is a half-metal, with its gap in the minority spin. The crystal's O₂ or O₃ groups have unpaired electrons, which r²SCAN+rVV10 spreads into a band. The superoxides of K, Rb and Cs are really insulators (Kováčik et al., 2012, arXiv:1206.1423), and this crystal may well be one too."]}}